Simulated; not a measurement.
{"formula": "LaInSnGe", "space_group": "Pmmm", "property": "optical response and colour of a metal", "method": {"name": "r²SCAN", "program": "dft", "known_error": "In our tests on 21 metals, its reflectance near 633 nm missed the measured one by 4 percentage points in the median, but by 19 to 28 in copper, TiN and AuAl₂, and in an earlier test by 38 in VN."}, "notes": ["The spectrum is that of independent particles, without local fields or spin–orbit coupling. The free electrons' damping isn't calculated, but taken as 0.1 eV. The transitions between bands are smeared by 0.1 eV, and their lifetimes, which would smooth peaks and dips, are left out.", "A reflectance is a flat surface's at normal incidence, and the colour is that of its mirror reflection in daylight. They and ε are means over polarisations. The film is free-standing and has that mean ε, and the sunlight is AM1.5G. The sphere is far smaller than the wavelength, and a value for a range is a mean over photon energy.", "r²SCAN misplaces the f levels of La, so the transitions from or to them are unreliable.", "The lowest plasmon is taken as the first energy at which ε₁ rises through zero with an ε₂ under 2, or under 5 if that zero is sharp. The strongest peak of energy loss can lie far higher. Over 8 eV ε₁ often grazes zero, so the plasmon can be many eV wide, and another zero could have counted. Its energy hasn't been tested against measurement."], "structure": {"cell": {"a": 4.496, "b": 4.612, "c": 4.914}, "sites": [["La", "1a", 0, 0, 0], ["In", "1g", 0, 0.5, 0.5], ["Sn", "1d", 0.5, 0, 0.5], ["Ge", "1f", 0.5, 0.5, 0]], "relaxed_in": "r²SCAN", "starting_structure": "a calculated one from the Alexandria database"}, "values": {"unscreened_plasma_energy_of_free_electrons_eV": 6.83, "least_unscreened_plasma_energy_over_polarisations_eV": 6.44, "polarisation_of_plasmon_and_onset": "none, as they are those of the mean ε", "lowest_plasmon_eV": 13.47, "interband_onset_eV": null, "reflectance_percent": {"450 nm": 64, "550 nm": 67, "633 nm": 71, "650 nm": 72}, "permittivity_at_633_nm": {"ε1": -15, "ε2": 19}, "interband_ε2": {"0.5 eV": 78, "0.75 eV": 48, "1 eV": 38, "1.25 eV": 33, "1.5 eV": 26, "2 eV": 18, "3 eV": 11, "5 eV": 6.4}, "plasmonic_quality_−ε1/ε2_at_633_nm": 0.79, "colour_CIELAB": {"L*": 86, "a*": 2, "b*": 4, "C*": 4}, "sunlight_absorbed_by_an_opaque_piece_percent": 26, "daylight_through_a_10_nm_film_percent": 23, "width_of_hyperbolic_range_eV": 0.0, "absorption_of_a_small_sphere_in_water_um2_per_um3": {"400 to 700 nm": 15, "700 to 1350 nm": 3.1}, "mean_interband_ε2_from_800_to_2500_nm": 41}, "ground_state": {"method": "r²SCAN", "program": "dft", "energy_above_hull_meV_per_atom": 66, "magnetic_order": "none"}, "notes_on_the_results": {"notes": ["The free electrons' plasma energy is 6.83 eV (6.4 along a, 7.0 along b and 7.0 along c). With the transitions between bands, the lowest plasmon lies at 13.47 eV, where the mean ε₁ rises through zero and ε₂, with the free electrons' part, is 0.25.", "The mean ε₂ of the transitions between bands is already over 1 at 0.3 eV, the lowest energy that is looked at, so no onset is given. A clear window, in which it stays under 1 just above the plasmon, is looked for only where the plasmon lies under 5 eV.", "At 633 nm, depending on the polarisation, it reflects 66% along a, 74% along b and 75% along c, a contrast of 9 points.", "The absorption of a small sphere of it in water has no strong, clear peak between 0.5 and 5 eV, but rises to 83 μm² per μm³ by 5 eV. The sphere's plasmon needs ε₁ near −3.5 and a small ε₂."]}, "run_times": {"this_property": ["r²SCAN single point with independent-particle optics (4 atoms, 588 k-points, 294-point k-mesh for the optics, 68 bands, k·p interpolation between the k-points): 39 s on 4 vCPUs (AMD EPYC)."]}}